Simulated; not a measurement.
{"formula": "YbGa6", "space_group": "P4/nbm", "property": "a calculation that gave no result", "of": {"calculation": "the vibrations' shifts with pressure"}, "method": {"name": "the vibrations' shifts with pressure, for the crystal as relaxed in r²SCAN", "program": "dft"}, "notes": ["The remaining notes are on the crystal's structure and ground state.", "r²SCAN binds trivalent Yb too weakly, by about 0.6 eV for each Yb atom beyond its usual error, and divalent YbCl₂ by 0.4, in our tests against measurement. It also puts Yb's filled 4f levels too high, which narrows the gap of a compound of divalent Yb or closes it."], "caution": "The crystal's structure or ground state is in some doubt; see the notes after the results.", "structure": {"origin_choice": 2, "cell": {"a": 5.947, "c": 7.63}, "sites": [["Yb", "2c", 0.75, 0.25, 0], ["Ga", "4g", 0.25, 0.25, 0.1579], ["Ga", "8m", 0.0271, 0.9729, 0.342]], "relaxed_in": "r²SCAN", "starting_structure": "a calculated one from the Materials Project"}, "ground_state": {"method": "r²SCAN", "program": "dft", "energy_above_hull_meV_per_atom": 6, "magnetic_order": "none"}, "notes_on_the_results": {"notes": ["No shifts with pressure are given, since the structure rearranges, with atoms moving by up to 0.23 Å.", "The remaining notes are on the crystal's structure and ground state.", "The crystal lies 6 meV per atom above another structure of this formula, one built by analogy in space group P2/c.", "Spin–orbit coupling takes the ground state's density of states at the Fermi level from 0.32 to 0.55 per eV per atom. So large a change may come from a sharp peak, and is then unreliable."]}, "run_times": {"this_calculation": ["r²SCAN relaxation in a fixed cell, 7 runs (14 atoms, 360 k-points): from 23 s (2 steps) to 73 s (7 steps) on 16 vCPUs (Intel Xeon), summing to 6.5 min."]}}